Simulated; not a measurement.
{"formula": "CsTaMoO6", "space_group": "Imma", "property": "effective masses", "method": {"name": "r²SCAN without spin–orbit coupling or phonons, as the bare bands' conductivity masses, averaged over each edge's carriers at 300 K", "program": "The DFT code and BoltzTraP2 26.3.1", "known_error": "In our tests against HSE06 with spin–orbit coupling, r²SCAN's mean masses were 8% off for the electrons of 12 semiconductors and 13% off for the holes of nine, which were mostly too light."}, "notes": ["A carrier's mass is the harmonic mean over directions.", "The distance to the next band is the least at one k-point, among the states within 0.1 eV of the edge.", "Coordinates of k are in the reciprocal axes of the conventional cell.", "The remaining notes are on the crystal's structure and ground state.", "The gap in r²SCAN is typically 20 to 30% too narrow, by our tests."], "structure": {"cell": {"a": 7.305, "b": 7.373, "c": 10.393}, "sites": [["Cs", "4e", 0, 0.25, 0.6268], ["Ta", "4a", 0, 0, 0], ["Mo", "4c", 0.25, 0.25, 0.25], ["O", "4e", 0, 0.25, 0.3066], ["O", "4e", 0, 0.25, 0.9362], ["O", "16j", 0.1891, 0.069, 0.1276]], "relaxed_in": "r²SCAN", "starting_structure": "a calculated one from the Alexandria database"}, "values": {"electron_mass_mₑ": 2.8, "electron_masses_by_direction_mₑ": {"along a": 1.3, "along c": 5.3, "along b": 7.8}, "electron_density_of_states_mass_mₑ": 3.3, "effective_density_of_conduction_states_at_300_K_per_cm3": 1.5e+20, "conduction_bottom_at": "Γ", "distance_to_the_next_conduction_band_eV": 0.03, "hole_mass_mₑ": 2.3, "hole_masses_by_direction_mₑ": {"along b": 1.4, "along c": 2.6, "along a": 4.6}, "hole_density_of_states_mass_mₑ": 6.4, "effective_density_of_valence_states_at_300_K_per_cm3": 4e+20, "valence_top_at": "near k = (0, 0.7, 0)", "distance_to_the_next_valence_band_eV": 0.0}, "ground_state": {"method": "r²SCAN", "program": "dft", "energy_above_hull_meV_per_atom": 0, "magnetic_order": "none"}, "run_times": {"this_property": ["r²SCAN single point with band energies, 6 runs (18 atoms, 45 k-points): from 4 s (bands at 38 k-points) to 35 s (bands at 320 k-points) on 16 vCPUs, summing to 1.9 min.", "r²SCAN single point with band energies (18 atoms, 45 k-points, bands at 1 k-point): 14 s on 4 vCPUs (Intel Xeon).", "BoltzTraP2, band interpolation and Boltzmann transport (18 atoms, 11 bands, 592 irreducible k-points): 22 s on 4 vCPUs (AMD EPYC).", "Together these used 32 vCPU-minutes."]}}